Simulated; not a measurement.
{"material": "amorphous SiO₂/largely crystalline HfO₂ with an oxide layer of 50% Al and 50% Y", "family": "dipole layers between amorphous silica and largely crystalline hafnia", "design": {"dopant": "Y", "codopant": "Al", "share": 50}, "added_cations_1e14_per_cm2": {"Al": 3.63, "Y": 3.63}, "method": "Learned potentials made this structure. NEP89 quenched the two films, and PET-MAD relaxed them, and then, with every mass set to 25 u, melted the middle of the stack at 5000 K, held it at 3200 K for 4.5 ps, cooled it to 1400 K in 9 ps and then to 100 K, and relaxed it. r²SCAN at 500 eV (PAW, Γ point, dipole correction) then relaxed it for up to 12 steps, towards 0.12 eV/Å. Atoms tagged 0 stayed where the potentials put them, and those tagged 2 moved as one body. The undoped stacks' and crystalline oxides' values were calculated beforehand in the DFT code, with the same PAW files. A threshold shift is the vacuum step of a blank, which is the same stack with a layer of HfO₂, less this stack's.", "check_against_measurements": "This method missed its check: for six elements, differences between mean shifts were 0.32 V off, where 0.25 was allowed and predicting no change gives 0.44. That supports a large change's direction, and not its size. The other quantities are unchecked. Measured with Al alone, in other stacks: +40 mV for each 10¹⁴/cm² (Suarez-Segovia et al., IEEE Electron Device Letters), and +0.12 V for 0.56 nm of its oxide (Zheng et al., IEEE Transactions on Electron Devices, 2022). Measured with Y alone, in other stacks: −0.14 V for 0.1 nm of its oxide, and −0.22 V for 0.7 nm (Zheng et al., IEEE Transactions on Electron Devices, 2022).", "limits": "There is no silicon channel, gate metal or fixed charge, and the layer was put at the interface by hand. The potentials have no explicit long-range electrostatics. PET-MAD's energies favour large dipoles more than r²SCAN's do, so it probably exaggerates differences between layers. The slab's free faces can set its gap. The melt's height is fixed by an assumed volume for each oxide, which the added thickness mostly repeats.", "note": "This is one small glass. Its step scatters from glass to glass by 0.6 to 1.2 V, depending on the layer, so only the mean of many is a prediction. A state's shares are as the DFT code divides it among the atoms, and another division would give other shares.", "zero_of_the_shifts": "The blank only adds HfO₂ to HfO₂, which should shift nothing, yet its vacuum step lies 0.26 ± 0.05 V from that of the stack with no layer, for an unknown cause. So the zero of these shifts is unsure by about that much, and those from the blank were mostly more negative than the measured ones. This layer's mean shift is negative from the blank and positive from the stack with no layer, so the calculation doesn't show which way it moves a threshold.", "threshold_shift_of_all_cells_V": {"mean": -0.181, "standard_error": 0.07, "cells": 128, "mean_from_the_stack_with_no_layer": 0.084}, "r2SCAN": {"vacuum_step_hafnia_less_silica_eV": -1.992, "slab_gap_eV": 4.376, "highest_filled_state_shares": {"O": 0.95, "Si": 0.0, "Hf": 0.04, "Al": 0.01, "Y": 0.0}, "lowest_empty_state_shares": {"O": 0.39, "Si": 0.0, "Hf": 0.61, "Al": 0.0, "Y": 0.0}, "threshold_shift_V": 0.421, "largest_force_left_eV_per_angstrom": 0.05, "dopants": {"Al": {"effective_coordination_number": 4.04, "oxygen_bond_angstrom": 1.798, "share_of_its_oxygens_on_Si": 0.64, "share_of_its_oxygens_on_Hf": 0.36}, "Y": {"effective_coordination_number": 5.22, "oxygen_bond_angstrom": 2.257, "share_of_its_oxygens_on_Si": 0.67, "share_of_its_oxygens_on_Hf": 0.5}}, "Si_O_Si_bridges": 39, "oxygens_on_one_Si": 18, "O_O_bonds": 0}, "structure_from_the_learned_potentials": {"cell_angstrom": [10.5, 10.5, 29.0], "elements": "O Si Si O O Si Si O O Si O O O O O O Si Si O O O O O Si O O O O O Si O O Si Si Si O O O O O Si O Si O O Si O Si O O O O O O Si Si Si O Si O Si O O O O O Si Si Si O O O O O O O Hf O O Hf Hf O Hf O Hf O O Hf O O O Hf O O Hf O Hf O O Hf O O O O Hf O O O Hf Hf O O O Hf O Hf O Hf O O O Hf O Hf O Hf O O O Hf O O Hf O O Hf O Hf O O O Hf O O O O Al O O Y O O Y O O Al Al Y O Al O O O Y", "tags": "01110110100100100000110011110000010110001101001101000110001101001101100012212112121121211212222111121122221221122221211121122112121112212211212211111111111111111111", "positions_angstrom": [[3.617, 1.126, 7.452], [1.52, 1.252, 10.816], [6.768, 1.737, 14.081], [8.15, 1.09, 10.347], [2.63, 7.328, 5.625], [6.726, 6.102, 11.735], [1.463, 2.391, 14.168], [6.095, 4.151, 5.862], [8.116, 0.895, 14.43], [1.507, 3.139, 6.248], [9.418, 0.23, 6.079], [0.532, 3.739, 13.742], [2.141, 4.634, 6.009], [0.182, 6.115, 6.071], [6.334, 2.958, 10.208], [10.441, 2.784, 5.915], [6.279, 2.517, 6.052], [1.749, 6.162, 6.401], [7.219, 9.412, 6.93], [8.988, 1.961, 8.002], [2.645, 8.299, 12.798], [7.818, 5.696, 10.612], [2.459, 2.173, 5.351], [8.832, 9.543, 7.031], [6.398, 4.981, 12.814], [1.956, 10.379, 11.611], [9.721, 7.126, 11.432], [8.978, 5.696, 13.72], [9.32, 8.074, 6.635], [2.61, 7.685, 8.72], [4.846, 8.746, 6.392], [6.202, 2.205, 7.651], [6.778, 5.261, 6.852], [8.974, 7.161, 12.885], [9.443, 6.507, 7.007], [0.252, 1.059, 9.853], [6.564, 1.738, 12.473], [1.699, 2.822, 7.842], [9.465, 6.393, 8.638], [7.808, 2.2, 5.6], [0.445, 7.672, 16.417], [5.406, 6.671, 11.066], [3.26, 8.761, 6.168], [1.878, 8.174, 10.089], [5.09, 1.649, 5.335], [9.194, 1.832, 6.377], [2.816, 1.642, 9.932], [2.659, 8.896, 11.329], [9.324, 9.931, 8.53], [8.651, 3.102, 11.948], [3.969, 6.852, 9.034], [2.619, 8.9, 7.646], [6.53, 4.688, 8.352], [9.25, 8.477, 13.734], [7.452, 2.296, 11.217], [3.077, 2.262, 8.479], [6.088, 8.315, 7.298], [6.265, 6.781, 6.808], [9.405, 5.977, 10.255], [1.133, 2.374, 11.89], [3.602, 1.123, 5.821], [0.556, 1.036, 14.227], [8.343, 5.433, 6.508], [1.749, 6.509, 8.008], [5.617, 0.709, 14.653], [10.364, 4.759, 10.681], [5.746, 3.326, 8.729], [9.286, 0.903, 9.211], [4.948, 7.735, 9.985], [5.972, 8.356, 8.93], [3.092, 10.142, 5.318], [4.138, 3.494, 8.579], [4.186, 9.626, 19.594], [0.246, 7.945, 21.658], [0.294, 9.696, 23.613], [4.317, 5.406, 16.498], [1.66, 9.695, 22.138], [1.252, 0.938, 17.814], [1.592, 2.895, 15.777], [6.909, 2.688, 22.157], [0.065, 8.102, 19.632], [5.498, 0.943, 21.668], [8.073, 2.681, 18.176], [6.41, 2.702, 20.012], [9.501, 4.439, 23.249], [0.574, 8.99, 15.495], [8.353, 9.692, 23.678], [0.184, 4.342, 19.538], [9.133, 2.922, 16.475], [8.02, 4.438, 21.87], [6.491, 4.136, 17.809], [6.909, 6.189, 22.156], [3.096, 9.693, 23.673], [8.355, 6.192, 23.678], [1.66, 2.694, 22.136], [6.496, 7.959, 17.842], [5.192, 7.885, 19.392], [3.707, 3.965, 18.671], [9.032, 4.814, 18.406], [6.912, 9.69, 22.152], [0.909, 8.406, 17.839], [6.708, 0.937, 18.066], [5.539, 2.688, 23.629], [5.493, 4.438, 21.67], [1.659, 6.195, 22.138], [2.775, 7.945, 21.854], [3.552, 7.945, 17.882], [8.024, 7.94, 21.865], [9.499, 7.941, 23.248], [5.4, 4.526, 19.572], [6.689, 6.132, 19.808], [5.495, 7.934, 21.67], [8.354, 2.688, 23.682], [9.501, 0.942, 23.247], [5.54, 6.187, 23.629], [2.738, 9.832, 18.107], [0.244, 4.444, 21.657], [5.4, 0.831, 19.553], [9.37, 2.683, 19.726], [9.559, 6.754, 16.441], [0.296, 2.694, 23.614], [2.589, 2.65, 17.626], [1.551, 6.474, 16.223], [4.242, 4.442, 23.251], [5.538, 9.691, 23.62], [2.999, 5.954, 17.75], [1.018, 6.222, 19.916], [2.777, 0.942, 21.852], [3.717, 1.215, 18.529], [4.242, 7.941, 23.251], [1.323, 4.396, 17.834], [4.119, 6.192, 19.572], [0.096, 0.966, 19.533], [2.773, 4.447, 21.855], [0.295, 6.192, 23.615], [7.95, 9.606, 18.392], [0.248, 0.948, 21.657], [4.244, 0.941, 23.249], [1.48, 9.744, 19.942], [1.416, 2.68, 19.935], [8.026, 0.941, 21.862], [7.797, 6.269, 17.661], [3.097, 2.694, 23.665], [3.096, 6.195, 23.67], [6.636, 9.636, 20.009], [4.337, 2.73, 16.299], [7.414, 4.883, 14.207], [4.189, 8.977, 10.72], [9.148, 0.842, 18.06], [7.456, 9.286, 14.514], [6.667, 3.243, 14.808], [8.846, 7.666, 18.752], [2.001, 9.842, 14.156], [7.324, 7.393, 12.62], [8.323, 9.495, 16.391], [4.088, 1.305, 15.296], [10.335, 3.607, 12.008], [0.052, 4.614, 15.873], [3.213, 10.452, 16.077], [5.555, 4.159, 16.233], [9.411, 9.787, 19.889], [7.004, 5.558, 15.793], [2.966, 1.715, 13.949], [9.785, 0.707, 15.959]]}, "structure_after_r2SCAN": {"cell_angstrom": [10.5, 10.5, 29.0], "elements": "O Si Si O O Si Si O O Si O O O O O O Si Si O O O O O Si O O O O O Si O O Si Si Si O O O O O Si O Si O O Si O Si O O O O O O Si Si Si O Si O Si O O O O O Si Si Si O O O O O O O Hf O O Hf Hf O Hf O Hf O O Hf O O O Hf O O Hf O Hf O O Hf O O O O Hf O O O Hf Hf O O O Hf O Hf O Hf O O O Hf O Hf O Hf O O O Hf O O Hf O O Hf O Hf O O O Hf O O O O Al O O Y O O Y O O Al Al Y O Al O O O Y", "tags": "01110110100100100000110011110000010110001101001101000110001101001101100012212112121121211212222111121122221221122221211121122112121112212211212211111111111111111111", "positions_angstrom": [[3.617, 1.126, 7.452], [1.542, 1.214, 10.791], [6.805, 1.742, 13.997], [8.12, 1.048, 10.317], [2.63, 7.328, 5.625], [6.773, 6.074, 11.673], [1.512, 2.422, 13.904], [6.095, 4.151, 5.862], [8.164, 0.906, 14.28], [1.507, 3.139, 6.248], [9.418, 0.23, 6.079], [0.569, 3.801, 13.559], [2.141, 4.634, 6.009], [0.182, 6.115, 6.071], [6.335, 2.964, 10.194], [10.441, 2.784, 5.915], [6.279, 2.517, 6.052], [1.749, 6.162, 6.401], [7.219, 9.412, 6.93], [8.988, 1.961, 8.002], [2.61, 8.256, 12.779], [7.866, 5.663, 10.564], [2.459, 2.173, 5.351], [8.832, 9.543, 7.031], [6.449, 4.933, 12.726], [1.964, 10.343, 11.573], [9.799, 7.068, 11.383], [9.047, 5.652, 13.651], [9.32, 8.074, 6.635], [2.61, 7.685, 8.72], [4.846, 8.746, 6.392], [6.202, 2.205, 7.651], [6.778, 5.261, 6.852], [9.043, 7.12, 12.822], [9.443, 6.507, 7.007], [0.232, 1.078, 9.88], [6.556, 1.756, 12.406], [1.699, 2.822, 7.842], [9.465, 6.393, 8.638], [7.808, 2.2, 5.6], [0.451, 7.735, 16.204], [5.446, 6.655, 11.036], [3.26, 8.761, 6.168], [1.864, 8.152, 10.079], [5.09, 1.649, 5.335], [9.194, 1.832, 6.377], [2.829, 1.605, 9.913], [2.652, 8.848, 11.314], [9.324, 9.931, 8.53], [8.688, 3.076, 11.859], [3.969, 6.852, 9.034], [2.619, 8.9, 7.646], [6.53, 4.688, 8.352], [9.317, 8.444, 13.648], [7.459, 2.286, 11.164], [3.077, 2.262, 8.479], [6.088, 8.315, 7.298], [6.265, 6.781, 6.808], [9.447, 5.939, 10.211], [1.206, 2.359, 11.873], [3.602, 1.123, 5.821], [0.591, 1.077, 14.043], [8.343, 5.433, 6.508], [1.749, 6.509, 8.008], [5.665, 0.72, 14.573], [10.408, 4.704, 10.558], [5.746, 3.326, 8.729], [9.279, 0.898, 9.204], [4.956, 7.722, 9.978], [5.972, 8.356, 8.93], [3.092, 10.142, 5.318], [4.138, 3.494, 8.579], [4.162, 9.704, 19.363], [0.187, 8.023, 21.415], [0.236, 9.774, 23.37], [4.312, 5.48, 16.254], [1.602, 9.772, 21.895], [1.215, 0.996, 17.56], [1.635, 2.944, 15.533], [6.85, 2.765, 21.914], [0.049, 8.17, 19.4], [5.439, 1.02, 21.425], [8.07, 2.778, 17.94], [6.369, 2.776, 19.787], [9.442, 4.516, 23.006], [0.579, 9.116, 15.376], [8.294, 9.77, 23.435], [0.164, 4.423, 19.29], [9.168, 3.031, 16.277], [7.962, 4.515, 21.627], [6.456, 4.196, 17.607], [6.85, 6.266, 21.913], [3.037, 9.77, 23.429], [8.296, 6.269, 23.435], [1.601, 2.771, 21.892], [6.496, 8.041, 17.605], [5.171, 7.966, 19.137], [3.675, 4.065, 18.421], [8.97, 4.888, 18.249], [6.854, 9.767, 21.909], [0.969, 8.387, 17.647], [6.681, 1.014, 17.824], [5.48, 2.765, 23.386], [5.435, 4.515, 21.427], [1.6, 6.272, 21.895], [2.716, 8.022, 21.611], [3.593, 8.032, 17.619], [7.965, 8.017, 21.622], [9.44, 8.018, 23.005], [5.359, 4.607, 19.336], [6.644, 6.216, 19.581], [5.436, 8.011, 21.426], [8.295, 2.765, 23.439], [9.443, 1.019, 23.004], [5.481, 6.264, 23.386], [2.735, 9.896, 17.892], [0.185, 4.521, 21.414], [5.378, 0.918, 19.305], [9.358, 2.755, 19.495], [9.58, 6.812, 16.263], [0.238, 2.771, 23.371], [2.566, 2.726, 17.394], [1.564, 6.564, 15.924], [4.184, 4.519, 23.007], [5.48, 9.768, 23.376], [2.993, 6.046, 17.487], [0.993, 6.288, 19.707], [2.719, 1.02, 21.609], [3.68, 1.3, 18.324], [4.184, 8.018, 23.007], [1.297, 4.491, 17.58], [4.088, 6.279, 19.318], [0.071, 1.045, 19.29], [2.715, 4.524, 21.611], [0.236, 6.269, 23.372], [7.936, 9.686, 18.174], [0.19, 1.025, 21.413], [4.185, 1.018, 23.006], [1.45, 9.823, 19.71], [1.394, 2.759, 19.684], [7.967, 1.018, 21.619], [7.792, 6.35, 17.461], [3.038, 2.771, 23.422], [3.038, 6.272, 23.426], [6.601, 9.716, 19.774], [4.339, 2.796, 16.1], [7.464, 4.865, 14.111], [4.189, 8.941, 10.738], [9.108, 0.933, 17.842], [7.497, 9.284, 14.351], [6.716, 3.245, 14.715], [8.831, 7.735, 18.552], [2.038, 9.895, 14.036], [7.399, 7.347, 12.553], [8.38, 9.526, 16.206], [4.124, 1.356, 15.121], [10.364, 3.592, 11.889], [0.097, 4.688, 15.586], [3.249, 10.513, 15.909], [5.538, 4.217, 16.04], [9.396, 9.862, 19.646], [7.003, 5.616, 15.624], [3.023, 1.724, 13.759], [9.847, 0.765, 15.783]]}, "run_times": ["melt and quench of 2 cells with the learned potential PET-MAD, 64 runs (164 atoms): 1,967 to 5,320 s each on 4 vCPUs (AMD EPYC, Intel Xeon).", "r²SCAN relaxation, 128 runs (164 atoms): 101 to 835 s each on 16 vCPUs (AMD EPYC, Intel Xeon).", "HSE06 single point, 4 runs (164 atoms): 487 to 615 s each on 16 vCPUs (AMD EPYC)."]}